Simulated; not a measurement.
{"formula": "Ti3ICl7", "space_group": "Cm", "property": "refractive index and optical absorption", "method": {"name": "r²SCAN+U+rVV10 by independent particles, moved to HSE06's gap, without excitons, local fields, phonons or spin–orbit coupling", "program": "dft", "known_error": "We have no test on magnets, and in our tests on 54 other crystals with direct gaps over 1.2 eV, it missed the refractive index measured below the gap by 3% on average."}, "notes": ["In a magnet one shift for all transitions is crude, and those within an ion's own shell, which colour many such crystals, are missing. Local fields would lower the index and the absorption most for light polarised perpendicular to its layers. In our tests on four layered semiconductors, that index less the one within the layers was 0.2 to 0.6 too high, so a large birefringence may be half the real one, and a small one many times too small or of the wrong sign. If p, d or f levels of I form a band edge, spin–orbit coupling mixes them, which can brighten a weak or forbidden transition, though not one that parity forbids, and can shrink the spread between polarisations.", "HSE06 can hold up moments and open a false gap in a compound that is really a metal, as many with one d electron or a mixed valence are.", "The onsets share the error of HSE06's gap. In our tests on 44 magnetic insulators of 3d metals, HSE06 missed the measured gap, mostly an edge of absorption, by 0.7 eV on average, and was usually too wide.", "Coordinates of k are in the reciprocal axes of the conventional cell.", "The remaining notes are on the crystal's structure and ground state.", "In our tests on five chlorides and bromides, the gap in r²SCAN with a U was up to 1.5 eV too narrow.", "r²SCAN+U+rVV10 can choose the wrong magnetic order, or give one to a crystal that really has none.", "A U can give moments to a compound with one d electron that really has none, as it does the metal SrVO₃, and VO₂, whose ions really pair.", "With a U, an order of the d orbitals can distort a crystal far more than it really does."], "caution": "Some of these results are doubtful; see the notes after them.", "values": {"refractive_index_at_long_wavelengths": 2.19, "electronic_permittivity": 4.8, "refractive_index_at_589_nm": 1.92, "refractive_index_at_589_nm_by_polarisation": {"along b": 1.45, "at 4° from c": 2.03, "nearly perpendicular to the bc plane": 2.19}, "birefringence_at_long_wavelengths": 0.589, "birefringence_at_589_nm": 0.742, "abbe_number": null, "onset_of_direct_absorption_at_1_per_μm_eV": 1.25, "onset_above_band_gap_eV": 0.08, "onset_of_direct_absorption_at_10_per_μm_eV": 1.25, "direct_absorption_at_589_nm_per_μm": 0.42, "efficiency_of_an_ideal_solar_cell_0.5_μm_thick_by_direct_absorption_percent": 23.3}, "structure": {"cell": {"a": 12.702, "b": 7.12, "c": 6.293, "beta": 91.22}, "sites": [["Ti", "2a", 0, 0, 0], ["Ti", "4b", 0.2436, 0.2627, 0.9936], ["I", "2a", 0.8368, 0, 0.3008], ["Cl", "2a", 0.1569, 0, 0.7618], ["Cl", "2a", 0.3144, 0, 0.204], ["Cl", "2a", 0.6643, 0, 0.7643], ["Cl", "4b", 0.0824, 0.2457, 0.2074], ["Cl", "4b", 0.4096, 0.2604, 0.7911]], "relaxed_in": "r²SCAN+U+rVV10 (U = 1.4 eV on Ti)", "starting_structure": "a calculated one from the Alexandria database"}, "ground_state": {"method": "r²SCAN+U+rVV10", "program": "dft", "energy_above_hull_meV_per_atom": 21, "magnetic_order": "ferrimagnetic", "kind_of_order_is_decided_in_this_method": false}, "notes_on_the_results": {"notes": ["Every transition is moved up by 0.44 eV, which makes the least direct gap 1.25 eV, as in HSE06. The band gap in HSE06 is 1.17 eV, and without a phonon or the flip of a spin nothing is absorbed between the two.", "The transition across r²SCAN+U+rVV10's least direct gap, at a point near k = (0.04, 0.51, −0.02), is weak: its Kane energy 2|p|²/m is 0.35 eV, as a mean over polarisations. No transition at that point up to 3.0 eV higher has a mean Kane energy of 1 eV. But absorption is strong just above that gap, so the transition across the least direct gap doesn't describe the edge.", "Some polarisation reaches 1 per μm at 1.25 eV, but from 1.95 to 2.31 eV none does, and only at 2.40 eV do they all. The first polarisation lies along b and the last along c, 90° apart. In between, the strongest absorption falls back to 0.51 per μm, at 2.03 eV.", "Up to 8 eV, the mean ε₂, smoothed by 0.1 eV, has peaks of 4.5 at 1.3 eV, 0.72 at 2.5 eV, 3.9 at 5.9 eV and 3.7 at 6.6 eV.", "Light of 589 nm lies above the direct gap, so the index there is the real part of a complex one, which we haven't tested and which can change fast with the wavelength. The mean index rises by 0.3261 from 656 to 486 nm, for an Abbe number of 2.8, which doesn't count, since the crystal absorbs at or near those wavelengths.", "Sunlight (AM1.5G) offers 41.4 mA/cm² above the band gap of 1.17 eV, of which a film 500 nm thick on a mirror, with no reflection at its front, absorbs 29.2 by direct transitions. With only the radiative loss of a perfect absorber with that gap, a film's efficiency would be 23.3%.", "A weaker band lies below the main absorption, and the onset at 1 per μm may be either's.", "The remaining notes are on the crystal's structure and ground state.", "The crystal's relaxation moved far from the starting structure.", "The crystal's relaxation began in space group P3m1 with 11 atoms in the primitive cell, and didn't keep that symmetry.", "The magnetic order is undecided, since the lowest states are too close to rank with confidence.", "Against the structure on which the magnetic orders were first compared, the lowest one's relaxation strains the crystal by up to 2.0% and shifts atoms by up to 0.12 Å."]}, "run_times": {"this_property": ["HSE06 single point with band energies, 2 runs (11 atoms, 30 k-points, bands at 6 k-points, spin-polarised): 41 to 68 s each on 16 vCPUs.", "PBEsol+U single point, 2 runs (11 atoms, 8 k-points, spin-polarised): 8 to 9 s each on 4 vCPUs (AMD EPYC).", "PBEsol+U search for the lowest filling of the orbitals (11 atoms, 8 k-points, spin-polarised, light settings): 30 s on 4 vCPUs (AMD EPYC).", "r²SCAN+U+rVV10 single point with independent-particle optics (11 atoms, 180 k-points, 45-point k-mesh for the optics, 119 bands, k·p interpolation between the k-points, spin-polarised): 34 s on 16 vCPUs (AMD EPYC).", "r²SCAN+U+rVV10 single point with independent-particle optics (11 atoms, 180 k-points, 1 k-point for the optics, 33 empty bands, spin-polarised): 55 s on 16 vCPUs (AMD EPYC).", "Together these used 56 vCPU-minutes."]}}